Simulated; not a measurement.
{"formula": "Ba3Ta2O7", "space_group": "Cmmm", "property": "orbital make-up of the electronic states", "method": {"name": "r²SCAN+rVV10, with Löwdin's projections of the states", "program": "our DFT code", "known_error": "In our tests on 61 crystals, our DFT code and VASP agreed within 0.05 eV on a centre and 1 point on a share nine times in ten, but another choice of orbitals often changes a share by 10 to 60% of itself, and typically moves a centre by 0.1 eV, or by 0.3 for an early metal's d and 0.7 for a metal's p."}, "notes": ["Our DFT code projects the states on free atoms' orbitals, made orthogonal by Löwdin's method, and our own script averages over energy, so counts and shares are approximate.", "A shell's centre is the mean energy of the middle 80% of its filled states, over all its element's atoms, and its marks are the means around their 10% and 90% points. Its count includes its share of the bonds, so a formally empty shell has one too.", "What a shell has below the lowest energy that is counted, as in the 2s bands of N, O and F, is left out, so its count can be short.", "Energies are from the Fermi level, and states are counted down to −12 eV, or −17 for Ba 5p. A shell may have gaps between its marks, so its centre is a mean and needn't be a level. Weight in a distant band can pull a mark far out, and the centre too.", "Densities of states are of both spins, and are converged to about 5%, except beside narrow peaks and in dips. Those at the Fermi level are averaged over about 0.1 eV, so beside a steep edge they take in its tail.", "The rest of the states lies in shells that aren't named, such as most elements' outer s, or in no orbital, as between the atoms. Most metals' empty p shells aren't projected on, so their neighbours' counts and shares take in part of that weight.", "The empty d shell of Ba is projected on for the shares, and not for the counts.", "The d shell of Ba is wide enough to take in part of the neighbours' states, so its weight at the Fermi level can be too high.", "These states are calculated without spin–orbit coupling, which would split Ba 5p and Ta 5d."], "caution": "The crystal's structure or ground state is in some doubt; see the notes after the results.", "structure": {"cell": {"a": 4.023, "b": 27.117, "c": 4.025}, "sites": [["Ba", "2a", 0, 0, 0], ["Ba", "4i", 0, 0.158, 0], ["Ta", "4j", 0, 0.4227, 0.5], ["O", "2c", 0.5, 0, 0.5], ["O", "4i", 0, 0.4243, 0], ["O", "4j", 0, 0.0756, 0.5], ["O", "4j", 0, 0.3515, 0.5]], "relaxed_in": "r²SCAN+rVV10", "starting_structure": "a calculated one from the Alexandria database"}, "values": {"filled_shells": {"Ba 5p": {"electrons_per_atom": 5.9, "centre_eV": -14.8, "lower_mark_eV": -15.1, "upper_mark_eV": -13.7}, "Ta 5d": {"electrons_per_atom": 2.6, "centre_eV": -6.42, "lower_mark_eV": -8.7, "upper_mark_eV": -0.3}, "O 2p": {"electrons_per_atom": 5.0, "centre_eV": -6.11, "lower_mark_eV": -8.2, "upper_mark_eV": -4.6}}, "states_at_the_fermi_level_per_eV_per_atom": 0.38, "mean_states_per_eV_per_atom_in_ranges_from_the_fermi_level": {"−1.5 to 0 eV": 0.11, "−0.3 to 0 eV": 0.29, "0 to 0.3 eV": 0.36, "0 to 1.5 eV": 0.5}, "shares_at_the_fermi_level_percent": {"Ta 5d": 59, "Ba 5d": 19, "O 2p": 11, "the rest": 11}, "states_at_the_fermi_level_per_eV_per_atom_of_its_element": {"Ba 5d": 0.29, "Ta 5d": 1.36, "O 2p": 0.075}}, "ground_state": {"method": "r²SCAN+rVV10", "program": "our DFT code", "energy_above_hull_meV_per_atom": 78, "magnetic_order": "none"}, "notes_on_the_results": {"notes": ["Within 1.5 eV of the Fermi level the density of states, per eV and atom and averaged over about 0.1 eV, is highest (0.81) at +1.10 eV. Unaveraged, it is under 0.002, as in a gap or a very light band, from about −4.19 to −1.19 eV.", "The remaining notes are on the crystal's structure and ground state.", "Another structure of this formula, one from Alexandria in space group I4/mmm, lies 58 meV per atom below the crystal."]}, "run_times": {"this_property": ["Our DFT code, r²SCAN+rVV10 single point with density of states, 2 runs (12 atoms, 9×9×9 k-mesh, 4,624-point k-mesh for the density of states): 54 to 72 s each on 16 vCPUs (AMD EPYC).", "Of these, the runs added for the analysis of the shells (methods run: r²SCAN+rVV10) used 19 vCPU-minutes.", "Of these, the runs added for the analysis of the Fermi level (methods run: r²SCAN+rVV10) used 14 vCPU-minutes.", "A calculation may also rest on runs that weren't added for it."]}}